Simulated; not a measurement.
{"formula": "Li3Er2BiS6", "space_group": "C2/m", "property": "effective masses", "method": {"name": "r²SCAN without spin–orbit coupling or phonons, as the bare bands' conductivity masses, averaged over each edge's carriers at 300 K", "program": "Our DFT code and BoltzTraP2 26.3.1", "known_error": "Without spin–orbit coupling, masses in compounds of Tl, Pb, Bi, Po or At can be far off, and in our tests on two lead chalcogenides were about four times the measured ones or more."}, "notes": ["A carrier's mass is the harmonic mean over directions.", "The distance to the next band is the least at one k-point, among the states within 0.1 eV of the edge.", "Spin–orbit coupling on its heavy atoms can change the masses markedly.", "Real 4f levels, which are left out, can lie within the gap, and then take the place of a band edge.", "Coordinates of k are in the reciprocal axes of the conventional cell.", "The remaining notes are on the crystal's structure and ground state.", "Er is calculated as trivalent, with its 4f electrons held in the core, so their moment and levels are left out. Its PAW file is pslibrary's, regenerated with an added f projector that was set by agreement with VASP.", "Without spin–orbit coupling, the gap in r²SCAN of a compound of Pb, Bi or Po can be far wider than the real one, as it is in PbTe and Bi₂Te₃.", "With spin–orbit coupling a gap in r²SCAN is usually too narrow, so it needn't be nearer the real one than the gap without.", "The ground state's values with spin–orbit coupling are our DFT code's without it, plus the changes that VASP finds in r²SCAN, since our DFT code can't add it with our PAW files that hold 4f electrons in the core."], "caution": "The crystal's structure or ground state is in some doubt; see the notes after the results.", "structure": {"cell": {"a": 6.767, "b": 11.722, "c": 6.596, "beta": 110.06}, "sites": [["Li", "2a", 0, 0, 0], ["Li", "4g", 0, 0.3372, 0], ["Er", "4h", 0, 0.1671, 0.5], ["Bi", "2d", 0, 0.5, 0.5], ["S", "4i", 0.2411, 0, 0.7524], ["S", "8j", 0.2446, 0.1715, 0.2493]], "relaxed_in": "r²SCAN", "starting_structure": "a calculated one from the Alexandria database"}, "values": {"electron_mass_mₑ": 0.62, "electron_masses_by_direction_mₑ": {"at 4° from [101]": 0.51, "along b": 0.6, "at 2° from [10−1]": 0.82}, "electron_density_of_states_mass_mₑ": 1.1, "effective_density_of_conduction_states_at_300_K_per_cm3": 2.7e+19, "conduction_bottom_at": "zone-boundary point k = (0, 1, 0)", "distance_to_the_next_conduction_band_eV": 0.27, "hole_mass_mₑ": 1.0, "hole_masses_by_direction_mₑ": {"along a": 0.66, "along b": 1.2, "normal to the ab plane": 1.8}, "hole_density_of_states_mass_mₑ": 3.0, "effective_density_of_valence_states_at_300_K_per_cm3": 1.3e+20, "valence_top_at": "near k = (0.23, 0.04, 0.26)", "distance_to_the_next_valence_band_eV": 0.25}, "ground_state": {"method": "r²SCAN", "program": "our DFT code", "energy_above_hull_meV_per_atom": 3, "magnetic_order_without_4f_moments": "none"}, "notes_on_the_results": {"notes": ["The remaining notes are on the crystal's structure and ground state.", "The ground state's band edges weren't searched for again with spin–orbit coupling, so its gap with that may be too wide."]}, "run_times": {"this_property": ["Our DFT code, r²SCAN single point with band energies, 5 runs (12 atoms, 36 k-points): from 9 s (bands at 270 k-points) to 22 s (bands at 320 k-points) on 16 vCPUs (Intel Xeon), summing to 68 s.", "Our DFT code, r²SCAN single point with band energies (12 atoms, 36 k-points, bands at 1 k-point): 12 s on 4 vCPUs (Intel Xeon).", "BoltzTraP2, band interpolation and Boltzmann transport (12 atoms, 6 bands, 596 irreducible k-points): 6 s on 4 vCPUs (AMD EPYC).", "Together these used 19 vCPU-minutes."]}}